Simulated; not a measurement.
{"formula": "Sr4Tl3Pb", "space_group": "I4/mmm", "property": "orbital make-up of the electronic states", "method": {"name": "r²SCAN, with Löwdin's projections of the states", "program": "our DFT code", "known_error": "In our tests on 61 crystals, our DFT code and VASP agreed within 0.05 eV on a centre and 1 point on a share nine times in ten, but another choice of orbitals often changes a share by 10 to 60% of itself, and typically moves a centre by 0.1 eV, or by 0.3 for an early metal's d and 0.7 for a metal's p."}, "notes": ["Our DFT code projects the states on free atoms' orbitals, made orthogonal by Löwdin's method, and our own script averages over energy, so counts and shares are approximate.", "A shell's centre is the mean energy of the middle 80% of its filled states, over all its element's atoms, and its marks are the means around their 10% and 90% points. Its count includes its share of the bonds, so a formally empty shell has one too.", "Energies are from the Fermi level, and states are counted down to −17 eV. A shell may have gaps between its marks, so its centre is a mean and needn't be a level. Weight in a distant band can pull a mark far out, and the centre too.", "Densities of states are of both spins, and are converged to about 5%, except beside narrow peaks and in dips. Those at the Fermi level are averaged over about 0.1 eV, so beside a steep edge they take in its tail.", "The rest of the states lies in shells that aren't named, such as most elements' outer s, or in no orbital, as between the atoms. Most metals' empty p shells aren't projected on, so their neighbours' counts and shares take in part of that weight.", "The empty d shell of Sr is projected on for the shares, and not for the counts.", "The d shell of Sr is wide enough to take in part of the neighbours' states, so its weight at the Fermi level can be too high.", "These states are calculated without spin–orbit coupling, which would split Pb 6p and Tl 6p."], "caution": "The crystal's structure or ground state is in some doubt; see the notes after the results.", "structure": {"cell": {"a": 5.753, "c": 16.441}, "sites": [["Sr", "8g", 0, 0.5, 0.1255], ["Tl", "2a", 0, 0, 0], ["Tl", "4e", 0, 0, 0.248], ["Pb", "2b", 0, 0, 0.5]], "relaxed_in": "r²SCAN", "starting_structure": "a calculated one from the Alexandria database"}, "values": {"filled_shells": {"Tl 6s": {"electrons_per_atom": 1.7, "centre_eV": -6.62, "lower_mark_eV": -7.3, "upper_mark_eV": -4.3}, "Tl 6p": {"electrons_per_atom": 2.6, "centre_eV": -1.37, "lower_mark_eV": -3.4, "upper_mark_eV": -0.4}, "Pb 6s": {"electrons_per_atom": 1.8, "centre_eV": -8.54, "lower_mark_eV": -8.9, "upper_mark_eV": -6.1}, "Pb 6p": {"electrons_per_atom": 3.5, "centre_eV": -1.58, "lower_mark_eV": -2.8, "upper_mark_eV": -0.6}}, "states_at_the_fermi_level_per_eV_per_atom": 0.46, "mean_states_per_eV_per_atom_in_ranges_from_the_fermi_level": {"−1.5 to 0 eV": 0.6, "−0.3 to 0 eV": 0.38, "0 to 0.3 eV": 0.54, "0 to 1.5 eV": 0.58}, "shares_at_the_fermi_level_percent": {"Tl 6p": 44, "Sr 4d": 34, "Pb 6p": 12, "Tl 6s": 3, "Pb 6s": 1, "the rest": 5}, "states_at_the_fermi_level_per_eV_per_atom_of_its_element": {"Sr 4d": 0.31, "Tl 6s": 0.043, "Tl 6p": 0.54, "Pb 6s": 0.041, "Pb 6p": 0.43}}, "ground_state": {"method": "r²SCAN", "program": "our DFT code", "energy_above_hull_meV_per_atom": 12, "magnetic_order": "antiferromagnetic"}, "notes_on_the_results": {"notes": ["Within 1.5 eV of the Fermi level the density of states, per eV and atom and averaged over about 0.1 eV, is highest (0.95) at the upper end of that range. Within 1.5 eV of the Fermi level it is lowest (0.26) at −0.30 eV.", "The remaining notes are on the crystal's structure and ground state.", "Only some starts reach its moments, and DFT often gives such a metal moments that the real one lacks, so this one's may not be real."]}, "run_times": {"this_property": ["Our DFT code, r²SCAN single point with density of states, 4 runs (16 atoms, 108 k-points, 576-point k-mesh for the density of states, spin-polarised): 2.3 to 2.5 min each on 16 vCPUs (Intel Xeon), summing to 9.7 min.", "Of these, the runs added for the analysis of the shells (methods run: r²SCAN) used 77 vCPU-minutes.", "Of these, the runs added for the analysis of the Fermi level (methods run: r²SCAN) used 78 vCPU-minutes.", "A calculation may also rest on runs that weren't added for it."]}}